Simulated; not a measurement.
{"formula": "Y2FeO5", "space_group": "Pnma", "property": "magnetic ground state among collinear orders", "method": {"name": "r²SCAN+U (U = 2.5 eV on Fe)", "program": "dft", "known_error": "On oxides and halides with a U in our tests, it told rightly whether a magnet has a net moment or is an antiferromagnet in 158 of 184, missed measured ordered moments by 0.3 μB on average, and gave an order to 10 of 11 that really have none. Its competing phases and elements may have used any of our builds. Put on one zero, their energies agreed within 0.13 meV per atom in nine of ten, but about one magnetic run in fifty ended in another state."}, "notes": ["The moments are spins alone, and a site's is that within a sphere whose radius is about 0.4 of its atom's shortest bond.", "A label such as O1 counts that element's sites, in the structure's order.", "The polarisation is averaged over about 0.1 eV."], "caution": "Some of these results are doubtful; see the notes after them.", "structure": {"cell": {"a": 10.354, "b": 3.661, "c": 11.143}, "sites": [["Y", "4c", 0.0967, 0.25, 0.2176], ["Y", "4c", 0.1358, 0.25, 0.5577], ["Fe", "4c", 0.1919, 0.25, 0.875], ["O", "4c", 0.0205, 0.25, 0.8337], ["O", "4c", 0.214, 0.25, 0.0371], ["O", "4c", 0.2485, 0.25, 0.379], ["O", "4c", 0.2639, 0.25, 0.7247], ["O", "4c", 0.4853, 0.25, 0.1026]], "relaxed_in": "r²SCAN+U (U = 2.5 eV on Fe)", "starting_structure": "a calculated one from the Alexandria database"}, "values": {"magnetic_order": "ferromagnetic", "kind_of_order_is_decided_in_this_method": false, "net_moment_μB_per_formula_unit": 4.0, "magnetisation_T": 0.44, "site_moments_μB": {"Fe": 3.28, "O1": 0.2}, "spin_polarisation_at_fermi_level_percent": 100, "whole_band_gap_of_the_insulating_spin_eV": 2.7, "list_of_orders": [{"order": "parallel spins", "energy_meV_per_magnetic_atom": 0}, {"order": "spins opposed in none of the Fe–Fe pairs at 3.66 Å, all at 5.19 Å and none at 5.88 Å", "energy_meV_per_magnetic_atom": 3.8}, {"order": "spins opposed in none of the Fe–Fe pairs at 3.66 Å, half at 5.19 Å and half at 5.88 Å", "energy_meV_per_magnetic_atom": 10.0}, {"order": "spins opposed in none of the Fe–Fe pairs at 3.66 Å, all at 5.19 Å and half at 5.88 Å", "energy_meV_per_magnetic_atom": 10.3}, {"order": "spins opposed in all of the Fe–Fe pairs at 3.66 Å, half at 5.19 Å and none at 5.88 Å", "energy_meV_per_magnetic_atom": 16.7}]}, "ground_state": {"method": "r²SCAN+U", "program": "dft", "energy_above_hull_meV_per_atom": 57}, "notes_on_the_results": {"notes": ["By their coarse meshes of k-points, the list's energies can be several meV off.", "The magnetic order is undecided, since the lowest states are too close to rank with confidence. One of them has opposed spins and no net moment, and the values are for another. The pairs that O bridges at over 140° are Fe–O–Fe at 3.66 Å (143°).", "This is the lowest state found from 11 collinear starts. The list's distances and energies, per Fe, are from rougher runs with fewer k-points, on the structure relaxed from parallel spins. With the full k-points, and relaxed only where that promised a gain, the best other state lies 4.0 meV per Fe higher. The list leaves out further states, from +11.6 up.", "The electrons with a U may settle in several states, and this is the lowest that a search found in this cell.", "The ground state's Fermi level lies about 1.6 eV below a gap of about 0.6 eV, with 4 holes between them for every 32 atoms. It is a half-metal, with its gap in the minority spin.", "The crystal comes out as a metal with its U, which suits insulators: a U favours moments, and an order of charges or orbitals that would open a gap can be missed."]}}